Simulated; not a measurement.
{"formula": "C5H6N4O4", "space_group": "P2_1/c", "property": "electric field gradients and quadrupole couplings", "method": {"name": "r²SCAN+rVV10", "program": "dft", "known_error": "In our tests on 74 crystals, 83 quadrupole couplings of various elements lay typically 10% from the measured ones, and within 25% four times in five, though small ones can be far off."}, "notes": ["The gradients are for atoms at rest. Vzz is the tensor's principal value of largest size. A coupling is the size of eQVzz/h, for the isotope's tabulated quadrupole moment Q (Stone, IAEA, INDC(NDS)-0833, 2021). A site's number counts its element's sites in the structure's order.", "Our tests had no ²H, and no ¹⁴N in a molecule. Where water or a CH₃, NH₃ or NH₄ group turns, a measured coupling is an average, and can be far smaller.", "The remaining notes are on the crystal's structure and ground state.", "In a crystal of molecules, the gap in r²SCAN+rVV10 was typically 35 to 45% narrower than by G₀W₀ in our tests."], "caution": "Some of these results are doubtful; see the notes after them.", "values": {"sites": {"C1": {"Vzz_1e21_V_per_m2": 3.43, "asymmetry": 0.21}, "C2": {"Vzz_1e21_V_per_m2": 3.21, "asymmetry": 0.18}, "C3": {"Vzz_1e21_V_per_m2": 4.5, "asymmetry": 0.09}, "C4": {"Vzz_1e21_V_per_m2": -3.59, "asymmetry": 0.78}, "C5": {"Vzz_1e21_V_per_m2": -3.45, "asymmetry": 0.79}, "H1": {"Vzz_1e21_V_per_m2": 2.87, "asymmetry": 0.06, "isotope": "2H", "quadrupole_coupling_size_MHz": 0.199, "highest_NQR_line_MHz": 0.152}, "H2": {"Vzz_1e21_V_per_m2": 2.85, "asymmetry": 0.04, "isotope": "2H", "quadrupole_coupling_size_MHz": 0.197, "highest_NQR_line_MHz": 0.15}, "H3": {"Vzz_1e21_V_per_m2": 2.7, "asymmetry": 0.03, "isotope": "2H", "quadrupole_coupling_size_MHz": 0.187, "highest_NQR_line_MHz": 0.141}, "H4": {"Vzz_1e21_V_per_m2": 2.78, "asymmetry": 0.07, "isotope": "2H", "quadrupole_coupling_size_MHz": 0.192, "highest_NQR_line_MHz": 0.147}, "H5": {"Vzz_1e21_V_per_m2": 2.77, "asymmetry": 0.08, "isotope": "2H", "quadrupole_coupling_size_MHz": 0.191, "highest_NQR_line_MHz": 0.147}, "H6": {"Vzz_1e21_V_per_m2": 2.25, "asymmetry": 0.17, "isotope": "2H", "quadrupole_coupling_size_MHz": 0.155, "highest_NQR_line_MHz": 0.123}, "O1": {"Vzz_1e21_V_per_m2": -20.8, "asymmetry": 0.98, "isotope": "17O", "quadrupole_coupling_size_MHz": 12.9, "highest_NQR_line_MHz": 3.42}, "O2": {"Vzz_1e21_V_per_m2": -20.7, "asymmetry": 0.98, "isotope": "17O", "quadrupole_coupling_size_MHz": 12.8, "highest_NQR_line_MHz": 3.41}, "O3": {"Vzz_1e21_V_per_m2": -21.3, "asymmetry": 0.92, "isotope": "17O", "quadrupole_coupling_size_MHz": 13.2, "highest_NQR_line_MHz": 3.53}, "O4": {"Vzz_1e21_V_per_m2": -21.7, "asymmetry": 0.83, "isotope": "17O", "quadrupole_coupling_size_MHz": 13.4, "highest_NQR_line_MHz": 3.65}, "N1": {"Vzz_1e21_V_per_m2": 1.92, "asymmetry": 0.64, "Vzz_axis": "at 88° to the line to its nearest atom, an H", "isotope": "14N", "quadrupole_coupling_size_MHz": 0.951, "highest_NQR_line_MHz": 0.866}, "N2": {"Vzz_1e21_V_per_m2": 0.47, "asymmetry": 0.63, "Vzz_axis": "at 17° to its shortest bond (to O)", "isotope": "14N", "quadrupole_coupling_size_MHz": 0.23, "highest_NQR_line_MHz": 0.209}, "N3": {"Vzz_1e21_V_per_m2": 11.2, "asymmetry": 0.42, "Vzz_axis": "at 31° to its shortest bond (to N)", "isotope": "14N", "quadrupole_coupling_size_MHz": 5.52, "highest_NQR_line_MHz": 4.72}, "N4": {"Vzz_1e21_V_per_m2": 0.54, "asymmetry": 0.24, "Vzz_axis": "towards a neighbouring O", "isotope": "14N", "quadrupole_coupling_size_MHz": 0.267, "highest_NQR_line_MHz": 0.216}}}, "structure": {"cell": {"a": 3.604, "b": 14.109, "c": 14.616, "beta": 102.8}, "sites": [["C", "4e", 0.0174, 0.2435, 0.0512], ["C", "4e", 0.0157, 0.1328, 0.4374], ["C", "4e", 0.036, 0.662, 0.9754], ["C", "4e", 0.1229, 0.1803, 0.9897], ["C", "4e", 0.1219, 0.1987, 0.3782], ["H", "4e", 0.0307, 0.5604, 0.0862], ["H", "4e", 0.0256, 0.7187, 0.382], ["H", "4e", 0.1241, 0.6119, 0.9281], ["H", "4e", 0.1702, 0.1055, 0.0033], ["H", "4e", 0.169, 0.1818, 0.3095], ["H", "4e", 0.2552, 0.1605, 0.8623], ["O", "4e", 0.222, 0.5307, 0.3993], ["O", "4e", 0.3757, 0.667, 0.7821], ["O", "4e", 0.3758, 0.5201, 0.8267], ["O", "4e", 0.4446, 0.5977, 0.2891], ["N", "4e", 0.1714, 0.2108, 0.9061], ["N", "4e", 0.3639, 0.5275, 0.3295], ["N", "4e", 0.4242, 0.065, 0.8059], ["N", "4e", 0.4349, 0.5816, 0.772]], "relaxed_in": "r²SCAN+rVV10", "starting_structure": "a measured one from the Crystallography Open Database"}, "ground_state": {"method": "r²SCAN+rVV10", "program": "dft", "energy_above_hull_meV_per_atom": 575, "magnetic_order": "none"}, "notes_on_the_results": {"notes": ["By Löwdin's projections, N1's p orbital along the axis of Vzz holds 1.19 electrons, and the two across it 1.36 each on average; N3's p orbital along the axis of Vzz holds 0.90 electrons, and the two across it 1.42 each on average; N4's p orbital along the axis of Vzz holds 0.99 electrons, and the two across it 1.10 each on average. These counts move charge from anions to cations, so they compare only between sites with like neighbours, and to about 0.03 electron. In our tests such counts followed large changes of a gradient, but not always those of about 10%.", "Where the asymmetry is near 1, Vzz's sign and axis say little.", "The remaining notes are on the crystal's structure and ground state.", "Its volume ends 7% smaller than in the measured structure from which it began. The calculation leaves out thermal and zero-point expansion."]}, "run_times": {"this_property": ["r²SCAN+rVV10 single point with electric field gradients (76 atoms, 56 k-points): 41 s on 16 vCPUs (AMD EPYC).", "r²SCAN+rVV10 single point (76 atoms, 56 k-points): 58 s on 16 vCPUs (Intel Xeon).", "Together these used 26 vCPU-minutes."]}}